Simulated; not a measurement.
{"formula": "La2Co", "space_group": "R-3m", "property": "magnetic ground state among collinear orders", "method": {"name": "r²SCAN", "program": "dft", "known_error": "On metals of V to Ni other than oxides and halides in our tests, it told rightly whether a magnet has a net moment or is an antiferromagnet in 82 of 96, made strong magnets' net moments 14% too large on average, and gave moments to 13 of 22 that have no magnetic order. Its competing phases and elements may have used any of our builds. Put on one zero, their energies agreed within 0.13 meV per atom in nine of ten, but about one magnetic run in fifty ended in another state."}, "notes": ["r²SCAN puts the magnetic metals Cr, Fe and Co too low in energy beside many of their compounds, so one that has been made can seem unstable, most of all where that element is among its competing phases."], "values": {"magnetic_order": "none", "kind_of_order_is_decided_in_this_method": true, "net_moment_μB_per_formula_unit": 0.0}, "structure": {"cell": {"a": 4.109, "c": 18.12}, "sites": [["La", "6c", 0, 0, 0.2543], ["Co", "3a", 0, 0, 0]], "relaxed_in": "r²SCAN", "starting_structure": "a calculated one from the Alexandria database"}, "ground_state": {"method": "r²SCAN", "program": "dft", "energy_above_hull_meV_per_atom": 95}, "notes_on_the_results": {"notes": ["Another structure of this formula, one from Alexandria in space group Pnma, lies 65 meV per atom below the crystal.", "No lower state came from starting with parallel or opposed spins."]}}